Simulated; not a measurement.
{"formula": "CdSiSb2", "space_group": "I-42d", "property": "point defect", "of": {"defect": "interstitial H"}, "method": {"name": "DD-RSH-CAM supercell at one k-point, with the atoms held where r²SCAN+rVV10 left them after a search in PBEsol, and corrected for its size", "program": "Our DFT code for the hybrid's energies, with VASP 6.6.1 for the search and the defect's orbitals, our DFT code for the band gap and the permittivities, and pydefect 0.10.1 for the correction", "known_error": "Hydrogen's levels were 0.13 eV from measured ones on average in eight semiconductors. Those checks against measurement, and any on this hybrid's levels in the notes, took its energies from VASP, and weren't repeated with our DFT code's, which are used here."}, "notes": ["Charges from +1 to −1 were calculated, in a supercell of 48 atoms whose images lie 11.6 Å apart. There, at one mean-value k-point, away from Γ, VASP relaxed ten defect structures with PBEsol, and then, with r²SCAN+rVV10, the best at each charge that the defect held. A relaxation stops, often at its first step in the second functional, once it is predicted to gain under 4 meV more in the first or 8 meV in the second, and that gain is counted. One that runs out of steps may have up to 50 meV left. The size correction (after Kumagai and Oba) uses a static permittivity of 16.0.", "Only its likeliest places were calculated, so a lower one may have been missed. Only the nearest neighbours are listed, so longer bonds may be left out.", "The remaining notes are on the crystal's structure and ground state.", "Without spin–orbit coupling, a narrow gap in r²SCAN+rVV10 of a compound of Sb, Te, Hg or Tl can be too wide as well as too narrow.", "With spin–orbit coupling a gap in r²SCAN+rVV10 is usually too narrow, so it needn't be nearer the real one than the gap without."], "values": {"host_band_gap_eV": 0.95, "stable_charges": [1, -1], "transition_levels": [{"charges": "+1/-1", "above_valence_band_eV": 0.33, "below_conduction_band_eV": 0.61}]}, "structure": {"cell": {"a": 6.318, "c": 11.984}, "sites": [["Cd", "4a", 0, 0, 0], ["Si", "4b", 0, 0, 0.5], ["Sb", "8d", 0.2788, 0.25, 0.125]], "relaxed_in": "r²SCAN+rVV10", "starting_structure": "a calculated one from the Alexandria database"}, "ground_state": {"method": "r²SCAN+rVV10", "program": "our DFT code", "energy_above_hull_meV_per_atom": 79, "magnetic_order": "none"}, "notes_on_the_results": {"notes": ["VASP then ran DD-RSH-CAM on three of the defect's structures and on the perfect cell, with the atoms held. Those are the states that were stable in r²SCAN or might become so, and the hybrid hasn't tested any other charge. The valence-band top is the perfect cell's highest level, moved by r²SCAN's step from its k-point to the true top, and the gap of 0.9 eV is DD-RSH-CAM's by our DFT code. These values leave out spin–orbit coupling, which narrows the ground state's gap by 0.14 eV. DD-RSH-CAM's share of exact exchange falls from 100% at short range to 7% at long range, which is the inverse of the crystal's electronic permittivity, and is half way between at 0.4 Å. Our DFT code then ran each of VASP's DD-RSH-CAM supercells again, with its own PAW files, starting from VASP's spins, and sought no other spin. The hybrid's energies and forces, the potentials for its size corrections and the perfect cell's levels are all our DFT code's. VASP's runs give only the shapes and heights of the defect's orbitals, which decide whether a state counts, and the atoms' shares of the spin.", "As the Fermi level rises through the gap, the defect's charge goes from +1 to −1. (+1/−1) lies 0.33 eV above the valence-band top and 0.61 eV below the conduction-band bottom. It takes more than one electron at once (negative U), and there the charge 0 lies 0.32 eV higher by a hydrogen-like estimate.", "Counting from the valence-band top, the study from r²SCAN+rVV10's energies, in HSE06's gap of 0.9 eV, has (+1/−1) at 0.27 eV. That puts (+1/−1) 0.67 eV below HSE06's conduction-band bottom.", "At a charge of +1, it has 1 Sb at 1.75 Å and 1 Cd at 2.09 Å. At a charge of −1, it has 1 Si at 1.49 Å, and one Si atom has moved 1.0 Å towards it."]}, "run_times": {"this_property": ["Our DFT code, r²SCAN DFPT permittivity and Born charges with their ground state (8 atoms, 200 k-points, further k-points of its own for the field's response): 52 s on 16 vCPUs (AMD EPYC).", "Our DFT code, RPA@r²SCAN dielectric matrix at one q-point with its ground state (8 atoms, 4 k-points, 998 empty bands, 150 eV screening cutoff): 30 s on 16 vCPUs (AMD EPYC).", "Our DFT code, DD-RSH-CAM single point (8 atoms, 75 k-points): 88 s on 16 vCPUs (AMD EPYC).", "Our DFT code, DD-RSH-CAM's screened stand-in single point with band energies (8 atoms, 75 k-points, bands at 2 k-points): 81 s on 16 vCPUs (AMD EPYC).", "Our DFT code, r²SCAN single point, 2 runs (8 atoms): 6 s (36 k-points) and 9 s (200 k-points) on 4 vCPUs (AMD EPYC).", "Our DFT code, r²SCAN single point with band energies, 2 runs (8 atoms, 5×5×5 k-mesh): 9 s (bands at 3 k-points) and 19 s (bands at 61 k-points) on 4 vCPUs (AMD EPYC).", "Our DFT code, HSE06 single point with band energies (8 atoms, 75 k-points, bands at 2 k-points): 62 s on 16 vCPUs (AMD EPYC).", "Our DFT code, r²SCAN single point with band energies (8 atoms, 75 k-points, bands at 4 k-points): 15 s on 4 vCPUs (Intel Xeon).", "Our DFT code, r²SCAN DFPT Γ-point phonons, permittivity and Born charges with their ground state (8 atoms, 200 k-points, further k-points of its own for the field's response): 1.9 min on 16 vCPUs (Intel Xeon).", "pydefect, finite-size charge corrections, 14 runs: 2 to 5 s each on 4 vCPUs, summing to 35 s.", "Our DFT code, DD-RSH-CAM single point of a supercell, 4 runs (1 k-point): from 2.8 min (49 atoms) to 17 min (49 atoms, spin-polarised) on 4 vCPUs (Intel Xeon), summing to 27 min.", "Its runs, timed or not, include those on the perfect crystal, and the semilocal search for the defect's structures."]}}